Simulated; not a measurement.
{"material": "amorphous Ti₇₅Ge₁₅Pb₁₀ oxide", "family": "optical oxide films and glasses", "design": {"base": "Ti", "second": "Ge", "second_percent": 15, "third": "Pb", "third_percent": 10, "fourth": null, "fourth_percent": 0}, "nominal_atomic_percent": {"Ge": 5.17, "O": 65.52, "Pb": 3.45, "Ti": 25.86}, "method": "One cell of this glass, which learned potentials quenched from the melt and DFT then relaxed. One cell's values scatter about the glass's. Springs kept the hot anions from pairing. So fast a quench leaves more disorder than a real glass has, and the composition may really crystallise or unmix. VASP then calculated the cells in r²SCAN+rVV10 at one k-point, without spin. A cell counts as relaxed if no force is over 0.15 eV/Å. A learned potential proposes how the ions follow a strain or a field, and directions in which it slides are pinned. That can leave one cell's modulus a fifth too high. The moduli are Voigt's averages, an upper bound. Neighbours are counted within 1.32 times the cation's usual distance to its three nearest anions, and their means are over the cations. The mean bond length averages each kind of bond's median. The formation energy is from the elements' crystals and molecules, whose runs had their own cutoff and k-meshes, with no correction. The electrons' responses are plain r²SCAN's. The spectrum is of independent electrons on a finer mesh, with the empty bands raised by HSE06's shift. Tauc's line is fitted where α is 30,000 to 200,000 per cm, and no gap is given where it ends well below the cells' lowest transitions. The index is at 633 nm, from ε∞ in a finite field, with that spectrum's dispersion.", "check_against_measurements": {"summary": "Against measurements on dense films and bulk glasses of oxides and oxynitrides, this method's mean error, and its root-mean-square error in a change, were: density 1% low and 5% (45 cases); Young's modulus 18% low and 21% (29 cases); index 1% high and 3% (34 cases); dielectric constant κ 3% low and 37% (76 cases); Tauc gap 13% low and 23% (31 cases, and 1 with no value). Over amorphous materials of all sorts, they were 1% high and 2% for 50 bond lengths, and 1% high and 13% for 53 coordination numbers. No formation energy or thermal conductivity was compared.", "properties": {"density": {"bar": "met", "least_change_taken_as_resolved": "12%"}, "Young's modulus": {"bar": "missed, with an error in a change of 21% (23% among films), against a bar of 11% and 64% for predicting no change", "least_change_taken_as_resolved": "26%"}, "refractive index": {"bar": "missed, with an error in a change of 4.1% among films, against a bar of 3.5% and 19% for predicting no change", "least_change_taken_as_resolved": "7%"}, "dielectric constant κ": {"bar": "missed, with an error in a change of 37% (45% among films), against a bar of 15% and 90% for predicting no change", "least_change_taken_as_resolved": "57%"}, "Tauc gap": {"bar": "missed, with an error in a change of 23%, against a bar of 9% and 39% for predicting no change", "least_change_taken_as_resolved": "26%"}, "mean bond length": {"bar": "missed, with an error in a change of 2.7% among films, against a bar of 2% and 22% for predicting no change", "least_change_taken_as_resolved": "4%"}, "mean coordination number": {"bar": "missed, with an error in a change of 13% (15% among films), against a bar of 10% and 69% for predicting no change", "least_change_taken_as_resolved": "17%"}}}, "atoms_in_the_cell": {"Ge": 5, "O": 65, "Pb": 3, "Ti": 26}, "density_g_per_cm3": 4.415, "youngs_modulus_gpa": 97.014, "mean_coordination": 5.529, "mean_bond_length_angstrom": 1.987, "formation_energy_ev_per_atom": -2.93, "bulk_modulus_gpa": 74.169, "shear_modulus_gpa": 37.837, "failures": [], "structure_from_the_learned_potential": {"cubic_cell_side_angstrom": 10.732, "positions_angstrom": {"Ge": [[2.206, 1.594, 2.683], [0.765, 9.286, 2.425], [2.306, 0.957, 7.038], [10.66, 0.597, 10.141], [0.104, 3.25, 4.291]], "O": [[9.828, 9.724, 2.062], [9.634, 3.81, 8.411], [7.559, 4.513, 6.579], [9.696, 0.856, 8.684], [4.876, 7.898, 1.671], [5.853, 0.882, 7.693], [7.856, 0.707, 2.721], [1.497, 10.57, 6.008], [6.281, 8.104, 3.899], [0.482, 5.664, 7.531], [0.235, 8.354, 7.976], [6.512, 5.662, 4.355], [9.461, 6.26, 5.426], [2.151, 9.04, 1.354], [6.337, 10.234, 9.82], [8.443, 6.347, 2.705], [2.652, 5.895, 1.394], [0.046, 4.547, 3.177], [3.563, 1.71, 6.008], [3.695, 4.358, 3.638], [10.539, 9.608, 10.311], [8.084, 1.793, 7.154], [9.816, 1.594, 0.604], [3.532, 8.32, 3.642], [7.445, 4.164, 0.335], [5.415, 5.579, 2.116], [6.573, 10.231, 5.196], [1.01, 8.892, 4.094], [8.258, 9.178, 8.623], [3.253, 3.143, 8.398], [7.114, 7.335, 6.238], [3.161, 0.08, 8.259], [2.884, 5.588, 8.208], [0.871, 0.508, 2.327], [2.755, 7.792, 9.62], [4.64, 6.959, 5.444], [8.638, 8.646, 3.927], [5.694, 6.08, 8.034], [5.404, 3.049, 1.603], [4.236, 9.792, 0.21], [2.29, 7.833, 6.518], [0.298, 7.494, 1.931], [10.138, 3.492, 5.891], [5.694, 8.825, 7.603], [0.567, 6.741, 9.963], [1.774, 2.499, 4.162], [1.325, 3.87, 9.788], [6.001, 2.245, 5.325], [8.705, 6.604, 8.264], [4.342, 4.352, 10.434], [4.144, 9.864, 5.702], [6.369, 7.547, 10.035], [7.494, 8.899, 1.545], [3.359, 0.395, 3.09], [2.619, 2.802, 1.453], [6.009, 3.474, 8.648], [2.127, 4.271, 5.991], [5.588, 10.224, 2.425], [1.066, 2.16, 7.474], [1.579, 1.175, 10.151], [9.015, 7.247, 0.113], [4.429, 1.697, 10.23], [4.842, 4.219, 6.457], [9.82, 2.004, 3.671], [7.399, 1.692, 9.951]], "Pb": [[1.411, 6.199, 3.67], [7.283, 4.073, 2.738], [9.815, 4.848, 10.688]], "Ti": [[5.999, 8.861, 0.452], [1.676, 7.238, 8.208], [7.604, 0.47, 8.726], [1.651, 4.183, 7.959], [5.591, 8.618, 5.811], [4.103, 4.422, 1.734], [5.904, 5.752, 6.111], [5.001, 6.961, 3.369], [9.773, 8.236, 9.29], [3.458, 3.502, 5.233], [6.652, 3.005, 6.948], [6.954, 7.655, 8.324], [9.857, 2.38, 7.44], [4.559, 0.098, 9.472], [2.398, 9.106, 5.311], [1.9, 7.268, 0.413], [9.418, 5.442, 7.033], [4.503, 4.707, 8.618], [7.135, 9.89, 3.282], [2.654, 2.638, 10.208], [5.308, 0.7, 5.947], [3.886, 9.527, 2.203], [9.595, 0.886, 2.267], [8.085, 7.042, 4.449], [9.048, 7.813, 1.786], [6.175, 3.061, 10.57]]}}, "structure_relaxed_by_dft": {"cubic_cell_side_angstrom": 10.713, "positions_angstrom": {"Ge": [[2.195, 1.585, 2.697], [0.728, 9.29, 2.414], [2.295, 0.976, 7.006], [10.655, 0.598, 10.132], [0.084, 3.271, 4.279]], "O": [[9.763, 9.729, 2.059], [9.602, 3.804, 8.42], [7.557, 4.511, 6.577], [9.704, 0.856, 8.662], [4.84, 7.886, 1.679], [5.844, 0.867, 7.654], [7.806, 0.738, 2.667], [1.477, 10.573, 5.977], [6.267, 8.082, 3.875], [0.487, 5.662, 7.543], [0.25, 8.352, 7.968], [6.498, 5.641, 4.337], [9.456, 6.26, 5.415], [2.131, 9.044, 1.354], [6.299, 10.173, 9.781], [8.433, 6.337, 2.698], [2.655, 5.887, 1.369], [0.013, 4.557, 3.142], [3.565, 1.735, 5.99], [3.71, 4.39, 3.637], [10.51, 9.588, 10.315], [8.081, 1.781, 7.137], [9.812, 1.63, 0.595], [3.517, 8.289, 3.643], [7.484, 4.087, 0.364], [5.411, 5.566, 2.091], [6.555, 10.212, 5.167], [0.991, 8.878, 4.082], [8.251, 9.175, 8.613], [3.267, 3.147, 8.391], [7.099, 7.33, 6.21], [3.151, 0.085, 8.223], [2.896, 5.592, 8.222], [0.846, 0.518, 2.32], [2.771, 7.822, 9.596], [4.633, 6.935, 5.433], [8.613, 8.647, 3.932], [5.707, 6.061, 8.018], [5.401, 3.024, 1.608], [4.218, 9.771, 0.226], [2.29, 7.82, 6.49], [0.283, 7.496, 1.923], [10.127, 3.518, 5.897], [5.674, 8.791, 7.583], [0.596, 6.74, 9.952], [1.757, 2.521, 4.161], [1.334, 3.849, 9.78], [6.012, 2.252, 5.31], [8.685, 6.619, 8.222], [4.337, 4.334, 10.428], [4.13, 9.85, 5.693], [6.366, 7.506, 10.035], [7.463, 8.876, 1.537], [3.32, 0.364, 3.15], [2.642, 2.788, 1.467], [6.023, 3.459, 8.651], [2.134, 4.307, 5.986], [5.558, 10.221, 2.427], [1.08, 2.193, 7.473], [1.604, 1.149, 10.154], [9.001, 7.21, 0.093], [4.439, 1.682, 10.187], [4.844, 4.21, 6.466], [9.767, 2.018, 3.675], [7.383, 1.63, 9.938]], "Pb": [[1.392, 6.216, 3.683], [7.273, 3.992, 2.774], [9.827, 4.782, 0.009]], "Ti": [[5.979, 8.834, 0.443], [1.704, 7.243, 8.192], [7.596, 0.428, 8.689], [1.654, 4.195, 7.954], [5.576, 8.598, 5.782], [4.094, 4.417, 1.719], [5.911, 5.731, 6.094], [4.986, 6.925, 3.358], [9.763, 8.217, 9.275], [3.457, 3.528, 5.23], [6.649, 2.991, 6.942], [6.927, 7.619, 8.312], [9.84, 2.381, 7.442], [4.531, 0.073, 9.449], [2.381, 9.108, 5.287], [1.914, 7.274, 0.403], [9.41, 5.433, 7.021], [4.511, 4.681, 8.612], [7.114, 9.887, 3.251], [2.668, 2.621, 10.201], [5.295, 0.7, 5.915], [3.856, 9.502, 2.2], [9.553, 0.913, 2.257], [8.079, 7.037, 4.438], [9.028, 7.785, 1.764], [6.189, 3.011, 10.568]]}}, "run_times": ["melt and quench on the learned potential PET-MAD-S 1.6 (with VASP's single points, to correct its pressure), 6 runs (99 to 102 atoms): 4,293 to 11,618 s each on 4 vCPUs (AMD EPYC, Intel Xeon).", "r²SCAN+rVV10 relaxation in VASP, 6 runs (99 to 102 atoms): 1,736 to 3,797 s each on 16 vCPUs (AMD EPYC, Intel Xeon).", "r²SCAN response to a field in VASP, 4 runs (99 to 102 atoms): 1,039 to 3,180 s each on 16 vCPUs (AMD EPYC, Intel Xeon).", "r²SCAN+rVV10 force constants in VASP, 4 runs (99 to 102 atoms): 1,199 to 2,330 s each on 16 vCPUs (AMD EPYC, Intel Xeon).", "r²SCAN+rVV10 elastic constants in VASP, 6 runs (99 to 102 atoms): 2,092 to 5,696 s each on 16 vCPUs (AMD EPYC, Intel Xeon).", "HSE06 levels in VASP, 4 runs (99 to 102 atoms): 241 to 342 s each on 16 vCPUs (AMD EPYC, Intel Xeon).", "r²SCAN optical spectrum in VASP, 4 runs (99 to 102 atoms): 700 to 1,074 s each on 16 vCPUs (Intel Xeon).", "r²SCAN response to a field in VASP (again, by damped steps, as the Born charges had missed their sum rule) (101 atoms): 3,741 s on 16 vCPUs (AMD EPYC)."]}